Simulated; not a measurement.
{"formula": "CoMnO4", "space_group": "P-1", "property": "electric field gradients and quadrupole couplings", "method": {"name": "r²SCAN+U (U = 2.3 eV on Co and 1.7 eV on Mn)", "program": "dft", "known_error": "In our tests on 74 crystals, none a known magnet or with a U, 83 quadrupole couplings lay typically 10% from the measured ones, but small ones can be far off, and in four salts with nearly degenerate d orbitals Fe's Mössbauer splittings were mostly 1.6 to 3 times too large."}, "notes": ["The gradients are for atoms at rest. Vzz is the tensor's principal value of largest size. A coupling is the size of eQVzz/h, for the isotope's tabulated quadrupole moment Q (Stone, IAEA, INDC(NDS)-0833, 2021). A site's number counts its element's sites in the structure's order.", "The gradients are those of the magnetic state, whose order, uneven filling of the orbitals or slight distortion can give a site a gradient or an asymmetry that the structure's symmetry forbids. Where it makes a site's atoms differ, the largest is given. An NQR line leaves out the hyperfine field of that order, which would split it.", "The remaining notes are on the crystal's structure and ground state.", "In our tests on oxides, the gap in r²SCAN with a U missed measured ones by 0.5 eV on average, and was about as often too wide as too narrow.", "r²SCAN+U can choose the wrong magnetic order, or give one to a crystal that really has none.", "With a U, an order of the d orbitals can distort a crystal far more than it really does."], "caution": "The crystal's structure or ground state is in some doubt; see the notes after the results.", "structure": {"cell": {"a": 2.861, "b": 4.279, "c": 4.375, "alpha": 89.84, "beta": 89.17, "gamma": 89.18}, "sites": [["Co", "1a", 0, 0, 0], ["Mn", "1h", 0.5, 0.5, 0.5], ["O", "2i", 0.0005, 0.2922, 0.6867], ["O", "2i", 0.4928, 0.797, 0.8189]], "relaxed_in": "r²SCAN+U (U = 2.3 eV on Co and 1.7 eV on Mn)", "starting_structure": "a calculated one from the Materials Project"}, "values": {"sites": {"Co": {"Vzz_1e21_V_per_m2": -11.8, "asymmetry": 0.2, "Vzz_axis": "towards a neighbouring O", "isotope": "59Co", "quadrupole_coupling_size_MHz": 120, "highest_NQR_line_MHz": 25.5}, "Mn": {"Vzz_1e21_V_per_m2": 1.49, "asymmetry": 0.08, "isotope": "55Mn", "quadrupole_coupling_size_MHz": 11.9, "highest_NQR_line_MHz": 3.57}, "O1": {"Vzz_1e21_V_per_m2": -11.7, "asymmetry": 0.5, "isotope": "17O", "quadrupole_coupling_size_MHz": 7.25, "highest_NQR_line_MHz": 2.08}, "O2": {"Vzz_1e21_V_per_m2": -11.1, "asymmetry": 0.15, "isotope": "17O", "quadrupole_coupling_size_MHz": 6.85, "highest_NQR_line_MHz": 2.05}}}, "ground_state": {"method": "r²SCAN+U", "program": "dft", "energy_above_hull_meV_per_atom": 96, "magnetic_order": "antiferromagnetic"}, "notes_on_the_results": {"notes": ["By Löwdin's projections, Co's d orbitals hold 7.08 electrons, and dxy + dx²−y² − (dxz + dyz)/2 − dz² is −0.40, with z along the axis of Vzz. These counts move charge from anions to cations, so they compare only between sites with like neighbours, and to about 0.03 electron. A positive imbalance makes Vzz more positive, but uneven p orbitals, which aren't counted, often outweigh it.", "The remaining notes are on the crystal's structure and ground state.", "The crystal's relaxation began in space group Imma with 12 atoms in the primitive cell, and didn't keep that symmetry.", "The pattern of the opposed spins is in doubt, since the order that was lowest in rougher runs seems to lack a change of structure by which the ground state gained.", "The electrons with a U may settle in several states, and this is the lowest that a search found in this cell."]}, "run_times": {"this_property": ["r²SCAN+U single point with electric field gradients (24 atoms, 384 k-points, spin-polarised): 99 s on 16 vCPUs (Intel Xeon).", "r²SCAN+U single point (24 atoms, 384 k-points, spin-polarised): 52 s on 16 vCPUs (AMD EPYC).", "Together these used 40 vCPU-minutes."]}}